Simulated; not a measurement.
{"formula": "C2H5Cl3O", "space_group": "Pca2_1", "property": "lattice thermal conductivity", "of": {"temperature_K": 600}, "method": {"name": "the phonons' Boltzmann equation by relaxation times, with three-phonon and isotope scattering, and wave-like tunnelling between branches, on forces from r²SCAN+rVV10", "program": "The DFT code and phono3py 4.13, with our own scripts for the force constants", "known_error": "In our tests near 300 K, some in PBEsol, crystals that were too anharmonic for this method or had imaginary modes came out at 0.3 to 4 times the measured value."}, "notes": ["Hydrogen's zero-point motion is large, and its effect on the force constants is left out. An element's sites are numbered in the order in which the structure lists them.", "Wavevectors q are in the reciprocal axes of the conventional cell.", "The remaining notes are on the crystal's structure and ground state.", "In a crystal of molecules, the gap in r²SCAN+rVV10 was typically 35 to 45% narrower than by G₀W₀ in our tests."], "caution": "Some of these results are doubtful; see the notes after them.", "values": {"conductivity_W_per_m_K": null}, "structure": {"cell": {"a": 19.078, "b": 7.241, "c": 4.337}, "sites": [["C", "4a", 0.1129, 0.1993, 0], ["C", "4a", 0.1755, 0.7265, 0.2726], ["H", "4a", 0.155, 0.7002, 0.0423], ["H", "4a", 0.1372, 0.1371, 0.2012], ["H", "4a", 0.1316, 0.7273, 0.4348], ["H", "4a", 0.2113, 0.6145, 0.335], ["H", "4a", 0.2378, 0.9124, 0.4614], ["O", "4a", 0.2105, 0.9005, 0.2675], ["Cl", "4a", 0.0508, 0.366, 0.1204], ["Cl", "4a", 0.0721, 0.0213, 0.7867], ["Cl", "4a", 0.1807, 0.3022, 0.7779]], "relaxed_in": "r²SCAN+rVV10", "starting_structure": "a measured one from the Crystallography Open Database"}, "ground_state": {"method": "r²SCAN+rVV10", "program": "dft", "energy_above_hull_meV_per_atom": 239, "magnetic_order": "none"}, "notes_on_the_results": {"notes": ["The conductivity isn't settled, since the fitted force constants give imaginary phonons, among them one of 7i cm⁻¹ at q = (0, 1/2, 0) (in the Brillouin zone of Pca2_1), with 58% of its kinetic energy on Cl (32% on Cl2 and 20% on Cl1), 21% on C (16% on C2) and 15% on O, which may be the fit's error or a real instability.", "With the imaginary modes simply left out, phono3py gives 1.1 W/(m K) at 600 K, as a mean over directions, with principal values from 0.72 to 1.5. That is by relaxation times and tunnelling, and without four-phonon scattering. It may be far off, and counts as no value. In our test in DFT, five real crystals with modes of up to 110i cm⁻¹ came out at 0.3 to 1.9 times their measured conductivities.", "In its harmonic spectrum, by frozen waves, a mode at Γ or on the zone's boundary is too soft, beside the calculation's noise, to be sure of its frequency or that it's real.", "The remaining notes are on the crystal's structure and ground state.", "Its volume ends 8% smaller and its cell's c ends 7% shorter than in the measured structure from which it began. The calculation leaves out thermal and zero-point expansion."]}, "run_times": {"this_property": ["Drawing of randomly displaced supercells: 9 s on 4 vCPUs (Intel Xeon).", "r²SCAN+rVV10 single point, 74 runs: from 7 s (176 atoms, 2 k-points) to 63 s (220 atoms, 3 k-points) on 16 vCPUs, summing to 18 min.", "r²SCAN DFPT permittivity and Born charges with their ground state (44 atoms, 16 k-points, further k-points of its own for the field's response): 16 s on 16 vCPUs (AMD EPYC).", "phono3py, harmonic phonons, after a fit of force constants to given forces (44 atoms, 105 q-points): 14 min on 16 vCPUs (AMD EPYC).", "phono3py, phonon Boltzmann transport by relaxation times with three-phonon scattering, after a fit of force constants to given forces (44 atoms, 105 q-points): 17 min on 16 vCPUs (AMD EPYC).", "Together these used 13 vCPU-hours."]}}